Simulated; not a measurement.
{"formula": "ZrCoRhAl", "space_group": "F-43m", "property": "altermagnetism and spin splitting", "method": {"name": "r²SCAN", "program": "dft", "known_error": "Its classing of a given order agreed with a second analysis for all 137 antiferromagnets in our tests, so it is as sure as the calculated order and structure."}, "notes": ["The remaining notes are on the crystal's structure and ground state.", "r²SCAN can give a metal moments that are too large, or that the real one lacks, and can choose the wrong order."], "values": {"is_altermagnet": false, "largest_spin_moment_within_a_sphere_μB": 1.43}, "structure": {"cell": {"a": 6.207}, "sites": [["Zr", "4a", 0, 0, 0], ["Co", "4c", 0.25, 0.25, 0.25], ["Rh", "4d", 0.75, 0.75, 0.75], ["Al", "4b", 0.5, 0.5, 0.5]], "relaxed_in": "r²SCAN", "starting_structure": "a calculated one from the Open Quantum Materials Database"}, "ground_state": {"method": "r²SCAN", "program": "dft", "energy_above_hull_meV_per_atom": 0, "magnetic_order": "antiferromagnetic"}, "notes_on_the_results": {"notes": ["In the calculated order, spins are opposed in 2/3 of the Co–Co pairs at 4.39 Å and in none at 6.21 Å. The real crystal's pattern can be another.", "It isn't an altermagnet, since a translation takes one spin's atoms to the other's, which makes the two spins' bands the same at every k-point. None of the orders that were searched is one."]}}